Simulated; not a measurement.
{"formula": "W3Te2Se4", "space_group": "P-6m2", "property": "point defect", "of": {"defect": "Se on Te's site"}, "method": {"name": "HSE06 supercell at one k-point, with the atoms held where r²SCAN+rVV10 left them after a search in PBEsol, and corrected for its size", "program": "VASP 6.6.1, with our DFT code for the band gap and the permittivities, and pydefect 0.10.1 for the correction"}, "notes": ["Charges from +2 to −2 were calculated, in a supercell of 81 atoms whose images lie 10.1 Å apart. There, at one mean-value k-point, away from Γ, VASP relaxed 15 defect structures with PBEsol, and then, with r²SCAN+rVV10, the best at each charge that the defect held. A relaxation stops, often at its first step in the second functional, once it is predicted to gain under 4 meV more in the first or 8 meV in the second, and that gain is counted. One that runs out of steps may have up to 50 meV left. The size correction (after Kumagai and Oba) uses a static permittivity of 6.0 to 16.1 by axis.", "An electron that might trap itself beside it wasn't sought. Only the nearest neighbours are listed, so longer bonds may be left out.", "The remaining notes are on the crystal's structure and ground state.", "Without spin–orbit coupling, a narrow gap in r²SCAN+rVV10 of a compound of Sb, Te, Hg or Tl can be too wide as well as too narrow.", "With spin–orbit coupling a gap in r²SCAN+rVV10 is usually too narrow, so it needn't be nearer the real one than the gap without."], "values": {"host_band_gap_eV": 1.09, "stable_charges": [0], "transition_levels": []}, "structure": {"cell": {"a": 3.373, "c": 20.91}, "sites": [["W", "1a", 0, 0, 0], ["W", "2h", "1/3", "2/3", 0.3295], ["Te", "2h", "1/3", "2/3", 0.0893], ["Se", "2g", 0, 0, 0.251], ["Se", "2g", 0, 0, 0.4079]], "relaxed_in": "r²SCAN+rVV10", "starting_structure": "a calculated one from the Alexandria database"}, "ground_state": {"method": "r²SCAN+rVV10", "program": "our DFT code", "energy_above_hull_meV_per_atom": 50, "magnetic_order": "none"}, "notes_on_the_results": {"notes": ["VASP then ran HSE06 on two of the defect's structures and on the perfect cell, with the atoms held. Those are the states that were stable in r²SCAN or might become so, and the hybrid hasn't tested any other charge. The valence-band top is the perfect cell's highest level, moved by r²SCAN's step from its k-point to the true top, and the gap of 1.1 eV is HSE06's by our DFT code. These values leave out spin–orbit coupling, which narrows the ground state's gap by 0.24 eV.", "The defect is neutral at every Fermi level, with no level found in the gap. No positive state was found to be stable in the gap (though the crossing (+1/0) lies only 0.16 eV inside the valence band). No negative state was found to be stable in the gap.", "Counting from the valence-band top, the study from r²SCAN+rVV10's energies, in the same gap, has no level in the gap.", "At a charge of 0, it has 3 W at 2.52 Å, where Te had 3 W at 2.70 Å."], "on_the_method": {"known_error": "This sort of defect wasn't checked systematically, but donors' levels deeper than 0.1 eV were 0.3 eV from measured ones on average, and anion vacancies' 0.5 eV."}}, "run_times": {"this_property": ["Our DFT code, r²SCAN single point, 2 runs (9 atoms): 12 s (98 k-points) and 16 s (242 k-points) on 4 vCPUs (AMD EPYC).", "Our DFT code, r²SCAN single point with band energies, 2 runs (9 atoms, 98 k-points): 12 s (bands at 6 k-points) and 16 s (bands at 39 k-points) on 4 vCPUs (AMD EPYC).", "Our DFT code, HSE06 single point with band energies (9 atoms, 128 k-points, bands at 3 k-points): 1.8 min on 16 vCPUs (AMD EPYC).", "Our DFT code, r²SCAN single point with band energies (9 atoms, 162 k-points, bands at 4 k-points): 12 s on 4 vCPUs (AMD EPYC).", "Our DFT code, r²SCAN DFPT Γ-point phonons, permittivity and Born charges with their ground state (9 atoms, 242 k-points, further k-points of its own for the field's response): 75 s on 16 vCPUs (AMD EPYC).", "pydefect, finite-size charge corrections, 15 runs: 2 to 6 s each on 4 vCPUs (AMD EPYC), summing to 46 s.", "Its runs, timed or not, include those on the perfect crystal, and the semilocal search for the defect's structures."]}}